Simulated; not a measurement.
{"formula": "Rb3KLi2Bi2", "space_group": "P3m1", "property": "band gap", "method": {"name": "HSE06, without phonons or spin–orbit coupling, but for the values that name the coupling", "program": "dft", "known_error": "In our tests on 56 compounds of Tl, Pb or Bi, HSE06 without spin–orbit coupling missed the measured gap by 0.5 eV on average, and was usually too wide."}, "notes": ["The change that spin–orbit coupling makes to the gap is from HSE06 made self-consistent with it.", "In our tests on 16 gaps under 4 eV, HSE06 with the coupling was 0.2 eV narrower than measured on average, and it can be 1 eV narrower in an ionic crystal."], "caution": "Some of these results are doubtful; see the notes after them.", "structure": {"cell": {"a": 5.44, "c": 11.932}, "sites": [["Rb", "1a", 0, 0, 0], ["Rb", "1a", 0, 0, 0.3288], ["Rb", "1b", "1/3", "2/3", 0.5049], ["K", "1b", "1/3", "2/3", 0.8268], ["Li", "1c", "2/3", "1/3", 0.1635], ["Li", "1c", "2/3", "1/3", 0.6756], ["Bi", "1a", 0, 0, 0.6726], ["Bi", "1b", "1/3", "2/3", 0.1639]], "relaxed_in": "r²SCAN+rVV10", "starting_structure": "a calculated one from the Open Quantum Materials Database"}, "values": {"band_gap_eV": 0.56, "gap_type": "direct", "valence_top_at": "Γ", "conduction_bottom_at": "Γ", "least_direct_gap_eV": 0.56, "band_gap_with_spin_orbit_eV": 0.0}, "ground_state": {"method": "r²SCAN+rVV10", "program": "dft", "energy_above_hull_meV_per_atom": 46, "band_gap_eV": 0.44, "band_gap_with_spin_orbit_eV": 0.0, "magnetic_order": "none"}, "notes_on_the_results": {"notes": ["With the coupling, any gap is under 0.05 eV."]}, "run_times": {"this_property": ["HSE06 single point with band energies, 2 runs (8 atoms): 13 s (36 k-points, bands at 3 k-points) and 29 s (75 k-points, bands at 5 k-points) on 16 vCPUs (AMD EPYC).", "HSE06+SOC single point (8 atoms, 36 k-points): 1.8 min on 16 vCPUs (Intel Xeon).", "Together these used 41 vCPU-minutes."]}}